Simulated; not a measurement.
{"formula": "LiVO2", "space_group": "R-3m", "property": "the elastic constants, and the bulk, shear and Young's moduli, in a hybrid", "method": {"name": "small strains in a hybrid, starting from the crystal as relaxed in r²SCAN0", "program": "dft", "run_in": "r²SCAN0", "as_run": ["The DFT code strained the relaxed crystal in r²SCAN0. Its stresses aren't corrected for its coarse k-mesh, since we make no such correction for a magnetic insulator."], "in_general": "The crystal is strained slightly along each independent direction, in the hybrid that relaxed it and its own magnetic order. Each cell's atoms are relaxed on a coarse k-mesh, and r²SCAN's change of stress on a fine one corrects for that, except in a magnetic or correlated insulator, or where a strain nearly closes r²SCAN's gap. The moduli are Hill's means at 0 K. The DFT code relaxes the crystal and each strained cell's atoms, and gives the stresses. Our own scripts combine them and fit the constants."}, "notes": ["The DFT code strained the relaxed crystal in r²SCAN0. Its stresses aren't corrected for its coarse k-mesh, since we make no such correction for a magnetic insulator."], "structure": {"cell": {"a": 2.919, "c": 14.396}, "sites": [["Li", "3a", 0, 0, 0], ["V", "3b", 0, 0, 0.5], ["O", "6c", 0, 0, 0.243]], "relaxed_in": "r²SCAN0", "starting_structure": "a calculated one from the Materials Project"}, "values": {"bulk_modulus_in_GPa": 139, "shear_modulus_in_GPa": 86, "Young's_modulus_in_GPa": 215}, "notes_on_the_results": {"notes": ["Elastic constants in GPa (atoms relaxed under strains of about 1%, x along a and y in the plane of a and b, averaged over magnetic domains): C₁₁ = 330, C₁₂ = 90.4, C₁₃ = 51.9, C₃₃ = 234, C₄₄ = 58.9, C₁₄ = −22.0.", "A polycrystal, by Hill's mean: bulk modulus 139 GPa, shear modulus 86.4 GPa, Young's modulus 215 GPa, Poisson's ratio 0.24."]}, "run_times": {"this_calculation": ["r²SCAN0 relaxation in a fixed cell for the elastic constants, 9 runs (8 atoms, 128 k-points, spin-polarised): from 24 s (3 steps) to 56 s (4 steps) on 16 vCPUs, summing to 5.7 min."]}}